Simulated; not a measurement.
{"formula": "Zr2S", "space_group": "Pnnm", "property": "Bader charges", "method": {"name": "r²SCAN, with Bader's analysis of the density", "program": "our DFT code", "known_error": "In our tests on over 100 crystals, our DFT code's and VASP's mean charges of an element differed by 0.01 e in the median, and by about 0.3 e at most, in perchlorates, where our DFT code's match a calculation with all the electrons."}, "notes": ["Sites are numbered by element in the order of the structure's list, and are given only where an element's atoms differ by 0.05 e or more.", "A Bader charge is not an oxidation state: in a salt it's usually smaller, and in an alloy it also counts how the atoms share the space.", "Our own script averages the atoms' charges, and gives any maximum of the density on a bond between two like atoms of a non-metal or metalloid to those atoms.", "Electrons between the atoms, as in an electride, count as an atom's unless the density has a maximum there."], "structure": {"cell": {"a": 12.366, "b": 15.342, "c": 3.542}, "sites": [["Zr", "4g", 0.0336, 0.1096, 0], ["Zr", "4g", 0.0862, 0.5817, 0], ["Zr", "4g", 0.2979, 0.7042, 0], ["Zr", "4g", 0.3439, 0.4749, 0], ["Zr", "4g", 0.3744, 0.9191, 0], ["Zr", "4g", 0.4249, 0.2511, 0], ["S", "4g", 0.0774, 0.2907, 0], ["S", "4g", 0.1807, 0.8483, 0], ["S", "4g", 0.2532, 0.079, 0]], "relaxed_in": "r²SCAN", "starting_structure": "a calculated one from the Materials Project"}, "values": {"mean_charges_e": {"Zr": 0.82, "S": -1.64}, "charges_of_unlike_sites_e": {"Zr1": 0.63, "Zr2": 0.52, "Zr3": 1.08, "Zr4": 0.94, "Zr5": 0.84, "Zr6": 0.91, "S1": -1.62, "S2": -1.6, "S3": -1.7}, "mean_basin_volumes_Å3": {"Zr": 17.8, "S": 20.3}}, "ground_state": {"method": "r²SCAN", "program": "our DFT code", "energy_above_hull_meV_per_atom": 0, "magnetic_order": "none"}, "run_times": {"this_property": ["Our DFT code, r²SCAN single point with Bader charges (36 atoms, 132 k-points): 60 s on 16 vCPUs (Intel Xeon)."]}}